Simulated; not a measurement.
{"formula": "Ba6Ag5Ga", "space_group": "Immm", "property": "plasma frequency and Fermi velocity", "method": {"name": "r²SCAN", "program": "The DFT code and BoltzTraP2 26.3.1", "known_error": "In our tests on 28 metals, its plasma frequencies missed the measured ones by 13% in the median and were mostly too high, most of all in the magnets Fe and FeSn, at 1.7 and 2.6 times the measured."}, "notes": ["BoltzTraP2 interpolated the bands from 1634 irreducible k-points. The sums over the Fermi surface are at 300 K, without spin–orbit coupling. The plasma frequency is Drude's, unscreened. All electrons are taken to have one mean free path λ, which isn't calculated. Correlations that make electrons heavier are left out."], "values": {"plasma_frequency_eV": 2.87, "rms_fermi_velocity_1e5_m_per_s": 3.52, "resistivity_times_mean_free_path_1e-16_ohm_m2": 23.0, "lowest_plasma_frequency_eV": 2.57, "highest_plasma_frequency_eV": 3.28, "resistivity_times_mean_free_path_along_best_axis_1e-16_ohm_m2": 18.2, "resistivity_times_mean_free_path_along_worst_axis_1e-16_ohm_m2": 29.1}, "structure": {"cell": {"a": 5.758, "b": 8.221, "c": 17.269}, "sites": [["Ba", "4g", 0, 0.2542, 0], ["Ba", "8l", 0, 0.2477, 0.3358], ["Ag", "2b", 0, 0.5, 0.5], ["Ag", "4i", 0, 0, 0.1676], ["Ag", "4j", 0.5, 0, 0.3337], ["Ga", "2c", 0.5, 0.5, 0]], "relaxed_in": "r²SCAN", "starting_structure": "a calculated one from the Alexandria database"}, "ground_state": {"method": "r²SCAN", "program": "dft", "energy_above_hull_meV_per_atom": 49, "magnetic_order": "none"}, "notes_on_the_results": {"notes": ["The plasma frequency is 3.28 eV along a, 2.72 along b and 2.57 along c, with a root mean square of 2.87. On their own k-mesh, these sums have 0.87 states per eV and atom at the Fermi level.", "The resistivity times λ is 18.2 × 10⁻¹⁶ Ω m² along a, 24.2 along b and 29.1 along c, with a harmonic mean of 23.0."]}, "run_times": {"this_property": ["r²SCAN single point with band energies, 10 runs (12 atoms, 135 k-points): from 10 s (bands at 42 k-points) to 83 s (bands at 320 k-points) on 16 vCPUs, summing to 6.1 min.", "BoltzTraP2, band interpolation and Boltzmann transport, 5 runs (12 atoms): from 3 s (7 bands, 42 irreducible k-points) to 23 s (8 bands, 1,634 irreducible k-points) on 4 vCPUs (AMD EPYC), summing to 41 s.", "Together these used 1.7 vCPU-hours."]}}